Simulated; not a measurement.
{"formula": "ZnSiN2", "space_group": "Pna2_1", "property": "point defect", "of": {"defect": "Si vacancy"}, "method": {"name": "HSE06 supercell at one k-point, with the atoms relaxed from where r²SCAN left them after a search in PBEsol, and corrected for its size, with r²SCAN's changes of energy in a larger supercell of 160 atoms", "program": "VASP 6.6.1, with our DFT code for the band gap and the permittivities, and pydefect 0.10.1 for the correction", "known_error": "This sort of defect wasn't checked systematically, but donors' levels deeper than 0.1 eV were 0.3 eV from measured ones on average, and anion vacancies' 0.5 eV; it binds localised holes less deeply than our study in r²SCAN, by up to 2 eV in the widest gaps; those tests had no larger supercell and no relaxation in the hybrid."}, "notes": ["Charges from +4 to −4 were calculated, in a supercell of 64 atoms whose images lie 9.6 Å apart. There, at one mean-value k-point, away from Γ, VASP relaxed 75 defect structures with PBEsol, and then, with r²SCAN, the best at each charge that the defect held. A relaxation stops, often at its first step in the second functional, once it is predicted to gain under 4 meV more in the first or 8 meV in the second, and that gain is counted. One that runs out of steps may have up to 50 meV left. The size correction (after Kumagai and Oba) uses a static permittivity of 9.0 to 9.8 by axis.", "At a charge of −2 or above, the vacancy's holes can bond the anions around it in many ways. So further starting structures brought those anions together, or moved one towards the empty site. The most promising new structures, if any, were also relaxed in r²SCAN, and count where it finds them clearly lower. A still lower one isn't ruled out.", "The remaining notes are on the crystal's structure and ground state.", "The gap in r²SCAN is typically 20 to 30% too narrow, by our tests."], "caution": "Some of these results are doubtful; see the notes after them.", "values": {"host_band_gap_eV": 4.83, "stable_charges": [4, 3, 2, 1, 0, -3, -4], "further_charges_may_be_stable": true, "transition_levels": [{"charges": "+4/+3", "above_valence_band_eV": 0.65, "below_conduction_band_eV": 4.18}, {"charges": "+3/+2", "above_valence_band_eV": 1.12, "below_conduction_band_eV": 3.71}, {"charges": "+2/+1", "above_valence_band_eV": 1.7, "below_conduction_band_eV": 3.13}, {"charges": "+1/0", "above_valence_band_eV": 1.99, "below_conduction_band_eV": 2.84}, {"charges": "0/-3", "above_valence_band_eV": 2.15, "below_conduction_band_eV": 2.68}, {"charges": "-3/-4", "above_valence_band_eV": 3.62, "below_conduction_band_eV": 1.21}], "capture_of_a_carrier": {"charge_before": 1, "captures": "electron", "zero_phonon_line_eV": 2.84, "relaxation_energy_eV": 1.12, "mean_phonon_energy_meV": null, "huang_rhys_factor": null, "classical_barrier_to_nonradiative_capture_eV": null, "emission_peak_if_radiative_eV": 1.72, "emission_width_at_300_K_eV": 0.69}}, "structure": {"cell": {"a": 5.235, "b": 6.254, "c": 5.022}, "sites": [["Zn", "4a", 0.0836, 0.1245, 0], ["Si", "4a", 0.0727, 0.6251, 0.001], ["N", "4a", 0.0555, 0.5988, 0.3469], ["N", "4a", 0.1077, 0.1519, 0.4055]], "relaxed_in": "r²SCAN", "starting_structure": "a calculated one from the Materials Project"}, "ground_state": {"method": "r²SCAN", "program": "our DFT code", "energy_above_hull_meV_per_atom": 0, "magnetic_order": "none"}, "notes_on_the_results": {"notes": ["VASP then relaxed the perfect cell and ten of the defect's structures in HSE06, on the same lattice. The perfect cell's atoms moved by up to 0.01 Å, which gained 0.01 eV, and the defect's structures were given the same moves beforehand. The valence-band top is the perfect cell's highest level, moved by r²SCAN's step from its k-point to the true top. The gap of 4.83 eV is HSE06's by our DFT code on r²SCAN's structure, less the 0.02 eV by which relaxing narrowed it at the cell's k-point.", "With r²SCAN, VASP also relaxed the states that are stable or nearly so in a larger supercell, of 160 atoms whose images lie 12.5 Å apart, and corrected them likewise. That changed their energies by −0.12 eV at +4, −0.04 eV at +3, +0.04 eV at +2, −0.04 eV at +1, −0.11 eV at 0, +0.02 eV at −1, +0.10 eV at −2, −0.04 eV at −3 and 0.00 eV at −4. HSE06 wasn't run in that cell, and its energies at those charges are given the same changes.", "As the Fermi level rises through the gap, the defect's charge goes from +4 to +3, then +2, then +1, then 0, then −3, then −4. (+4/+3) lies 0.65 eV above the valence-band top and 4.18 eV below the conduction-band bottom. (+3/+2) lies 1.12 eV above the valence-band top and 3.71 eV below the conduction-band bottom. (+2/+1) lies 1.70 eV above the valence-band top and 3.13 eV below the conduction-band bottom. (+1/0) lies 1.99 eV above the valence-band top and 2.84 eV below the conduction-band bottom. (0/−3) lies 2.15 eV above the valence-band top and 2.68 eV below the conduction-band bottom. It takes more than one electron at once (negative U), and there the charge −1 lies 0.92 eV higher and −2 lies 1.15 eV higher. (−3/−4) lies 3.62 eV above the valence-band top and 1.21 eV below the conduction-band bottom.", "Counting from the valence-band top, the study from r²SCAN's energies, in HSE06's gap of 4.85 eV on r²SCAN's structure, has (+4/+3) at 0.71 eV; (+3/+2) at 1.11 eV; (+2/+1) at 1.73 eV; (+1/0) at 1.99 eV; (0/−3) unsettled at 2.04 eV; (−3/−4) at 3.67 eV. That study's energy at a charge of −3 isn't plain r²SCAN's, whose self-interaction tends to spread a carrier. The trapped hole's energy is taken from its orbital, as calculated in the same structure without that carrier.", "At a charge of −4, one Zn atom nearby moves 2.9 Å, into the empty site, and then has 4 N at 1.89 to 2.02 Å. At a charge of −3, with one unpaired electron and 78% of the atoms' spin on one N, one Zn atom nearby moves 2.9 Å, into the empty site, and then has 4 N at 1.94 to 1.99 Å. At a charge of 0, one N atom nearby moves 1.9 Å, into the empty site, and then has 3 N at 1.47 to 1.53 Å. At a charge of +1, with one unpaired electron and 55% of the atoms' spin on one N, one N atom nearby moves 2.2 Å, into the empty site, and then has 3 N at 1.41 Å. At a charge of +2, one N atom nearby moves 1.9 Å, into the empty site, and then has 3 N at 1.49 to 1.53 Å.", "The defect's own relaxation in HSE06 gained 0.05 eV at +4, 0.02 eV at +3, 0.02 eV at +2, 0.02 eV at +1, 0.01 eV at 0, 0.25 eV at −1, 0.02 eV at −2, 0.01 eV at −3 and 0.01 eV at −4. With self-interaction taken out, the study in r²SCAN traps a hole 3.67 eV from the valence-band top, at a charge of −3. Methods can differ by half an eV or more on such a carrier, even on one structure.", "At a charge of +1 the defect can capture an electron from the conduction-band bottom, which frees 2.84 eV. The atoms then rearrange, by 10.9 amu^½ Å in mass-weighted distance, and give 1.12 eV to phonons, so the emission peaks at 1.72 eV. Of that relaxation, 0.23 eV is the correction for the cell's size, mostly for the ions' polarisation beyond it. The motion and its forces are only those within the cell. An atom moves by 1.5 Å or more, so that distance is too long if a like site lies nearer. By the forces that set off that motion, the phonons' mean energy is 66 meV, and so the Huang–Rhys factor is 17. That makes the band 0.64 eV wide at half its height in the cold, and 0.69 eV at 300 K. The two states' parabolas cross 0.66 eV up, which is the classical barrier to capture without light. Any error in HSE06's gap passes into these energies. One pair of parabolas doesn't describe so long a move, so the phonons' energy, the Huang–Rhys factor and the barrier can't be trusted. In our one test, HSE06 put the emission of C in GaN 0.6 eV too low.", "At a charge of −4 and −3 it has in effect become Zn on Si's site beside a vacancy of Zn. At a charge of 0, +1 and +2 it has in effect become N on Si's site beside a vacancy of N. No barrier to that change was calculated, so a plain vacancy may persist, with other levels. Only the nearest neighbours are listed, so longer bonds may be left out.", "The study in r²SCAN has these doubts, which the hybrid hasn't tested. With the Fermi level at the conduction-band bottom, Zn on Si's site and a distant vacancy of Zn together cost 2.1 eV less, so there this vacancy may turn into such a pair.", "HSE06 often makes so wide a gap too narrow, by a few tenths of an eV or, in the widest, by over 2 eV, so levels may lie further from one edge or both than is given, and one just inside the true gap may be missed."]}, "run_times": {"this_property": ["Our DFT code, r²SCAN single point (16 atoms, 72 k-points): 8 s on 4 vCPUs (Intel Xeon 6975P-C).", "Our DFT code, HSE06 single point with band energies (16 atoms, 36 k-points, bands at 8 k-points): 66 s on 16 vCPUs (AMD EPYC).", "Our DFT code, r²SCAN single point with band energies (16 atoms, 108 k-points, bands at 4 k-points): 10 s on 4 vCPUs (AMD EPYC).", "Our DFT code, r²SCAN DFPT Γ-point phonons, permittivity and Born charges with their ground state (16 atoms, 72 k-points, further k-points of its own for the field's response): 4 s on one H100 GPU.", "pydefect, finite-size charge corrections, 91 runs: 2 to 4 s each on 4 vCPUs, summing to 3.9 min.", "Its runs, timed or not, include those on the perfect crystal, and the semilocal search for the defect's structures."]}}